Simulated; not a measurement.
{"formula": "RbCdF3", "space_group": "Pm-3m", "property": "dielectric response", "method": {"name": "r²SCAN perturbation theory, at 0 K", "program": "dft", "known_error": "In our tests against measurements, in r²SCAN, electronic permittivities of main-group and closed-shell compounds were typically 4% too high (65 crystals), and static ones under 20 were 4% off (85, mostly measured at room temperature)."}, "notes": ["The indices and the reflectance, at normal incidence, hold well below the gap and above the vibrations, and the polarisability is by Clausius and Mossotti's relation.", "Tensors have x along a and y in the plane of a and b, and a Born tensor is that of the atom at its site's listed position, with a row for each direction of the field.", "The listed frequencies are harmonic, at Γ and transverse, with each degenerate set given once. Stability away from Γ wasn't calculated.", "The remaining notes are on the crystal's structure and ground state.", "The gap of a halide in r²SCAN is typically 25 to 35% too narrow, by our tests."], "values": {"static_permittivity": 11.9, "electronic_permittivity": 2.3, "ionic_permittivity": 9.6, "refractive_index": 1.52, "principal_refractive_indices": [1.517, 1.517, 1.517], "birefringence": 0.0, "reflectance_below_the_gap": 0.042, "electronic_polarisability_Å3_per_formula_unit": 6.22, "static_permittivity_tensor": [[11.9, 0, 0], [0, 11.9, 0], [0, 0, 11.9]], "electronic_permittivity_tensor": [[2.3, 0, 0], [0, 2.3, 0], [0, 0, 2.3]], "born_charges_e": [{"site": "Rb", "mean": 1.22}, {"site": "Cd", "mean": 2.35}, {"site": "F", "mean": -1.19, "tensor": [[-1.73, 0, 0], [0, -0.92, 0], [0, 0, -0.92]]}], "infrared_active_frequencies_cm-1": [68, 131, 421], "permittivity_that_each_adds": [5.65, 3.42, 0.53], "other_optical_frequencies_cm-1": [91], "highest_polar_longitudinal_frequency_cm-1": 476}, "structure": {"cell": {"a": 4.415}, "sites": [["Rb", "1a", 0, 0, 0], ["Cd", "1b", 0.5, 0.5, 0.5], ["F", "3c", 0, 0.5, 0.5]], "relaxed_in": "r²SCAN", "starting_structure": "a calculated one from the Materials Project"}, "ground_state": {"method": "r²SCAN", "program": "dft", "energy_above_hull_meV_per_atom": 0, "magnetic_order": "none"}, "notes_on_the_results": {"notes": ["Of the 9.60 that the ions add to the mean permittivity, 5.65 comes from the vibration at 68 cm⁻¹ (kinetic energy 65% Rb, 20% F and 15% Cd) and 3.42 from that at 131 cm⁻¹ (67% F and 31% Cd). The polar vibrations' mean frequency, weighted by what each adds and taken over inverse squares, is 83 cm⁻¹.", "The lowest optical vibration's kinetic energy is 65% Rb, 20% F and 15% Cd, and the highest one's 90% F.", "The structure's symmetry forbids piezoelectricity."]}, "run_times": {"this_property": ["r²SCAN DFPT Γ-point phonons, permittivity and Born charges with their ground state (5 atoms, 5×5×5 k-mesh, further k-points of its own for the field's response): 22 s on 4 vCPUs (AMD EPYC)."]}}